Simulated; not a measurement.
{"material": "Pd(001) on TiO₂(101) (rutile structure)", "family": "metal films on oxides and halides", "design": {"metal": "Pd(001)", "substrate": "TiO2(101)"}, "interface": "Pd(001) on TiO₂(101) (rutile structure)", "metal_structure": "fcc", "model": "A clean film on a clean face, at 0 K. It is strained to a common cell with at least six of its atoms to a layer, and never to a smaller one or a multiple of that, even where the two lattices match, so it usually meets the face at many different sites. The work of adhesion is the work to part them, or twice the metal's surface energy if that is less. The contact angle follows from it by the Young–Dupré equation.", "method": "r²SCAN+rVV10 with PAW at 450 eV, in the DFT code. The learned potential PET-MAD searched for the face's reconstruction and the film's placing, and DFT relaxed the lowest that it found, with the ceramic's lower half held and the film's outer layers rigid. There is no dipole correction. Each material's crystal and surface energy, and an insulator's band edges, were calculated once beforehand, and aren't among this design's timed runs.", "check_against_measurements": {"summary": "The work of adhesion was compared with published wetting, mostly read at second hand (Harding 1970, Ogino 1973, Li 1992, Gladkikh 2015, and others). Nearly all is of liquid drops, whose works were divided by 0.78, the median ratio of the liquids' measured tensions to the calculated surface energies. On 46 pairs, changes were 0.73 J/m² off, against 0.84 for predicting none, but changes of substrate alone were no better than predicting none, and Fe, Co and Ni on silica came out about 1 J/m² too low. So the least change is supported only for a change of metal. A single contact angle, fitted to all pairs, does better, at 0.60. Pairs that reacted in the laboratory were left out, though some are allowed here, such as Ti on MgO. The angle was not scored, and the height and the barrier are unchecked. Three pairs that were found later, on Y₂O₃ and BaTiO₃, were missed by 0.4 to 0.6 J/m², and leave those figures nearly as they are. Only 16 of the listed crystals were compared, so the rest are unchecked, as are films of Sb, Bi and compounds.", "properties": {"work of adhesion": {"bar": "missed, with an error in a change of 0.73 J/m² where at most 0.45 was allowed, and 73% of signs right where 80% were needed", "least_change_taken_as_resolved": "0.8 J/m²"}}, "failed": {"a work of adhesion's change between two substrates": "an error in a change of 0.68 J/m², against a bar of 0.45 and 0.60 for predicting no change"}}, "warnings": ["A barrier below about 1 eV may be no barrier at all, since r²SCAN's Fermi level stops near its own conduction edge, which lies up to 0.8 eV below HSE06's.", "There is no Hubbard U, and no spin unless the metal is a magnet, so electrons that pass to the oxide's cations are poorly described."], "work_of_adhesion_J_per_m2": 1.34, "work_to_part_J_per_m2": 1.34, "work_to_part_before_sides_relax_J_per_m2": 1.69, "work_to_part_by_PET_MAD_J_per_m2": 0.9, "given_back_as_sides_relax_J_per_m2": {"film": 0.05, "ceramic": 0.3}, "contact_angle_degrees": 111, "metal_surface_energy_J_per_m2": 2.1, "ceramic_surface_energy_mean_of_both_faces_J_per_m2": 1.44, "first_layer_above_highest_ceramic_atom_angstrom": 1.76, "first_layer_to_nearest_ceramic_atom": {"Pd–O": {"least_angstrom": 2.05, "mean_angstrom": 2.29, "film_atoms": 10, "film_atoms_near_the_least": 8, "near_means_within_angstrom": 0.35}, "Pd–Ti": {"least_angstrom": 2.86, "mean_angstrom": 3.0, "film_atoms": 10, "film_atoms_near_the_least": 10, "near_means_within_angstrom": 0.35}}, "in_the_top_angstrom_of_a_cell_of_the_bare_face": "2 O and 2 Ti", "area_angstrom2": 75.0, "film_principal_strains": [-0.0007, -0.0094], "angle_as_laid_between_film_shortest_in_plane_bond_and_face_shortest_repeat_degrees": 0.0, "k_mesh": [5, 2, 1], "electron_barrier_with_HSE06_edges_eV": 0.83, "ceramic_HSE06_gap_on_its_mesh_eV": 3.39, "barrier_range_over_the_middle_atoms_eV": 0.42, "barrier_definition": "The bulk's HSE06 conduction edge, lined up on the electrostatic potential at the slab's middle atoms, less the slab's r²SCAN+rVV10 Fermi level. The range is the span of those atoms' line-ups. That span is between single sites of a thin, relaxed slab, and isn't the mean's error. In 173 test designs the innermost atoms alone moved the mean by at most about 0.25 eV.", "bulk_HSE06_and_r2SCAN_edges_seconds_on_16_CPUs": 7, "structure_relaxed_by_PET_MAD": {"cell_angstrom": [[-5.452, 0.0, 0.0], [0.0, -13.75, 0.0], [0.0, 0.0, 27.718]], "elements": ["O", "O", "O", "O", "O", "O", "Ti", "Ti", "Ti", "Ti", "Ti", "Ti", "O", "O", "O", "O", "O", "O", "O", "O", "O", "O", "O", "O", "Ti", "Ti", "Ti", "Ti", "Ti", "Ti", "O", "O", "O", "O", "O", "O", "O", "O", "O", "O", "O", "O", "Ti", "Ti", "Ti", "Ti", "Ti", "Ti", "O", "O", "O", "O", "O", "O", "O", "O", "O", "O", "O", "O", "Ti", "Ti", "Ti", "Ti", "Ti", "Ti", "O", "O", "O", "O", "O", "O", "Pd", "Pd", "Pd", "Pd", "Pd", "Pd", "Pd", "Pd", "Pd", "Pd", "Pd", "Pd", "Pd", "Pd", "Pd", "Pd", "Pd", "Pd", "Pd", "Pd", "Pd", "Pd", "Pd", "Pd", "Pd", "Pd", "Pd", "Pd", "Pd", "Pd", "Pd", "Pd", "Pd", "Pd", "Pd", "Pd", "Pd", "Pd", "Pd", "Pd"], "positions_angstrom": [[-4.374, -5.907, 5.5], [-4.374, -1.323, 5.5], [-4.374, -10.49, 5.5], [-1.648, -5.552, 5.5], [-1.648, -0.968, 5.5], [-1.648, -10.135, 5.5], [-3.099, -9.409, 6.308], [-3.099, -4.825, 6.308], [-3.099, -0.242, 6.308], [-0.374, -6.633, 6.308], [-0.374, -2.05, 6.308], [-0.374, -11.216, 6.308], [-2.025, -7.781, 6.947], [-2.025, -3.198, 6.947], [-2.025, -12.364, 6.947], [-4.751, -8.261, 6.947], [-4.751, -3.677, 6.947], [-4.751, -12.844, 6.947], [-0.508, -5.957, 7.987], [-0.508, -1.374, 7.987], [-0.508, -10.54, 7.987], [-3.234, -5.501, 7.987], [-3.234, -0.918, 7.987], [-3.234, -10.084, 7.987], [-4.836, -9.01, 8.648], [-4.836, -4.426, 8.648], [-4.836, -13.593, 8.648], [-2.11, -7.032, 8.649], [-2.11, -2.449, 8.649], [-2.11, -11.615, 8.649], [-3.622, -7.772, 9.462], [-3.622, -3.189, 9.462], [-3.622, -12.355, 9.462], [-0.896, -8.27, 9.462], [-0.896, -3.686, 9.462], [-0.896, -12.853, 9.462], [-2.084, -5.989, 10.465], [-2.089, -1.413, 10.45], [-2.088, -10.579, 10.457], [-4.81, -5.469, 10.462], [-4.814, -0.879, 10.455], [-4.814, -10.045, 10.447], [-0.883, -9.287, 11.228], [-0.858, -4.695, 11.236], [-0.885, -0.114, 11.224], [-3.585, -6.761, 11.233], [-3.609, -2.169, 11.226], [-3.611, -11.342, 11.221], [-5.209, -7.774, 11.956], [-5.225, -3.184, 11.933], [-5.252, -12.325, 11.923], [-2.499, -8.275, 11.932], [-2.484, -3.686, 11.955], [-2.525, -12.884, 11.923], [-3.655, -6.009, 12.986], [-3.688, -1.431, 12.959], [-3.681, -10.567, 12.946], [-0.928, -5.45, 12.986], [-0.953, -0.89, 12.947], [-0.962, -10.026, 12.959], [-2.644, -9.04, 13.61], [-2.619, -4.459, 13.605], [-2.637, -13.647, 13.592], [-5.345, -7.001, 13.607], [-5.368, -2.418, 13.612], [-5.362, -11.561, 13.592], [-1.373, -7.795, 14.365], [-1.379, -3.17, 14.478], [-1.407, -12.354, 14.308], [-4.103, -8.289, 14.481], [-4.098, -3.665, 14.366], [-4.13, -12.852, 14.308], [-1.58, -9.88, 16.297], [-1.566, -7.09, 16.318], [-1.527, -4.408, 16.294], [-1.594, -1.583, 16.217], [-1.537, -12.626, 16.35], [-4.312, -9.87, 16.218], [-4.284, -7.043, 16.292], [-4.259, -4.36, 16.322], [-4.313, -1.576, 16.296], [-4.263, -12.576, 16.348], [-2.872, -11.21, 18.297], [-2.899, -8.483, 18.297], [-2.823, -5.725, 18.281], [-2.883, -2.962, 18.291], [-2.857, -0.234, 18.294], [-0.127, -11.218, 18.294], [-0.164, -8.49, 18.29], [-0.098, -5.726, 18.282], [-0.168, -2.968, 18.298], [-0.149, -0.241, 18.296], [-1.494, -9.85, 20.272], [-1.494, -7.1, 20.272], [-1.494, -4.35, 20.272], [-1.494, -1.6, 20.272], [-1.494, -12.6, 20.272], [-4.22, -9.85, 20.272], [-4.22, -7.1, 20.272], [-4.22, -4.35, 20.272], [-4.22, -1.6, 20.272], [-4.22, -12.6, 20.272], [-2.857, -11.225, 22.218], [-2.857, -8.475, 22.218], [-2.857, -5.725, 22.218], [-2.857, -2.975, 22.218], [-2.857, -0.225, 22.218], [-0.131, -11.225, 22.218], [-0.131, -8.475, 22.218], [-0.131, -5.725, 22.218], [-0.131, -2.975, 22.218], [-0.131, -0.225, 22.218]]}, "structure_relaxed_by_DFT": {"cell_angstrom": [[-5.452, 0.0, 0.0], [0.0, -13.75, 0.0], [0.0, 0.0, 27.718]], "elements": ["O", "O", "O", "O", "O", "O", "Ti", "Ti", "Ti", "Ti", "Ti", "Ti", "O", "O", "O", "O", "O", "O", "O", "O", "O", "O", "O", "O", "Ti", "Ti", "Ti", "Ti", "Ti", "Ti", "O", "O", "O", "O", "O", "O", "O", "O", "O", "O", "O", "O", "Ti", "Ti", "Ti", "Ti", "Ti", "Ti", "O", "O", "O", "O", "O", "O", "O", "O", "O", "O", "O", "O", "Ti", "Ti", "Ti", "Ti", "Ti", "Ti", "O", "O", "O", "O", "O", "O", "Pd", "Pd", "Pd", "Pd", "Pd", "Pd", "Pd", "Pd", "Pd", "Pd", "Pd", "Pd", "Pd", "Pd", "Pd", "Pd", "Pd", "Pd", "Pd", "Pd", "Pd", "Pd", "Pd", "Pd", "Pd", "Pd", "Pd", "Pd", "Pd", "Pd", "Pd", "Pd", "Pd", "Pd", "Pd", "Pd", "Pd", "Pd", "Pd", "Pd"], "positions_angstrom": [[-4.374, -5.907, 5.5], [-4.374, -1.323, 5.5], [-4.374, -10.49, 5.5], [-1.648, -5.552, 5.5], [-1.648, -0.968, 5.5], [-1.648, -10.135, 5.5], [-3.099, -9.409, 6.308], [-3.099, -4.825, 6.308], [-3.099, -0.242, 6.308], [-0.374, -6.633, 6.308], [-0.374, -2.05, 6.308], [-0.374, -11.216, 6.308], [-2.025, -7.781, 6.947], [-2.025, -3.198, 6.947], [-2.025, -12.364, 6.947], [-4.751, -8.261, 6.947], [-4.751, -3.677, 6.947], [-4.751, -12.844, 6.947], [-0.508, -5.957, 7.987], [-0.508, -1.374, 7.987], [-0.508, -10.54, 7.987], [-3.234, -5.501, 7.987], [-3.234, -0.918, 7.987], [-3.234, -10.084, 7.987], [-4.836, -9.01, 8.648], [-4.836, -4.426, 8.648], [-4.836, -13.593, 8.648], [-2.11, -7.032, 8.649], [-2.11, -2.449, 8.649], [-2.11, -11.615, 8.649], [-3.622, -7.772, 9.462], [-3.622, -3.189, 9.462], [-3.622, -12.355, 9.462], [-0.896, -8.27, 9.462], [-0.896, -3.686, 9.462], [-0.896, -12.853, 9.462], [-2.077, -5.997, 10.434], [-2.089, -1.416, 10.422], [-2.089, -10.591, 10.434], [-4.803, -5.461, 10.434], [-4.815, -0.868, 10.434], [-4.815, -10.042, 10.422], [-0.914, -9.296, 11.211], [-0.851, -4.668, 11.221], [-0.916, -0.081, 11.228], [-3.577, -6.789, 11.219], [-3.64, -2.163, 11.212], [-3.642, -11.379, 11.228], [-5.224, -7.762, 11.918], [-5.236, -3.165, 11.914], [-5.26, -12.303, 11.908], [-2.51, -8.292, 11.913], [-2.498, -3.697, 11.919], [-2.534, -12.905, 11.908], [-3.648, -6.026, 12.958], [-3.674, -1.446, 12.951], [-3.667, -10.558, 12.922], [-0.922, -5.433, 12.959], [-0.94, -0.9, 12.921], [-0.949, -10.013, 12.95], [-2.637, -9.065, 13.638], [-2.619, -4.476, 13.567], [-2.624, -13.694, 13.627], [-5.344, -6.983, 13.565], [-5.363, -2.392, 13.64], [-5.35, -11.515, 13.627], [-1.409, -7.742, 14.289], [-1.416, -3.164, 14.437], [-1.413, -12.344, 14.228], [-4.141, -8.29, 14.438], [-4.137, -3.719, 14.288], [-4.139, -12.864, 14.229], [-1.613, -9.874, 16.18], [-1.531, -7.091, 16.242], [-1.56, -4.414, 16.218], [-1.624, -1.545, 16.07], [-1.536, -12.603, 16.26], [-4.35, -9.906, 16.07], [-4.243, -7.037, 16.218], [-4.301, -4.358, 16.242], [-4.339, -1.577, 16.18], [-4.261, -12.597, 16.26], [-2.904, -11.219, 18.196], [-2.911, -8.498, 18.184], [-2.852, -5.73, 18.196], [-2.906, -2.96, 18.175], [-2.88, -0.239, 18.188], [-0.154, -11.211, 18.189], [-0.171, -8.49, 18.176], [-0.127, -5.719, 18.197], [-0.195, -2.952, 18.183], [-0.178, -0.23, 18.196], [-1.518, -9.85, 20.144], [-1.518, -7.1, 20.144], [-1.518, -4.35, 20.144], [-1.518, -1.6, 20.144], [-1.518, -12.6, 20.144], [-4.244, -9.85, 20.144], [-4.244, -7.1, 20.144], [-4.244, -4.35, 20.144], [-4.244, -1.6, 20.144], [-4.244, -12.6, 20.144], [-2.881, -11.225, 22.09], [-2.881, -8.475, 22.09], [-2.881, -5.725, 22.09], [-2.881, -2.975, 22.09], [-2.881, -0.225, 22.09], [-0.155, -11.225, 22.09], [-0.155, -8.475, 22.09], [-0.155, -5.725, 22.09], [-0.155, -2.975, 22.09], [-0.155, -0.225, 22.09]]}, "run_times": ["search of a film's placings with PET-MAD (112 atoms): 57 s on 16 vCPUs (AMD EPYC).", "r²SCAN+rVV10 relaxation of a slab, 5 runs (40 to 112 atoms): 50 to 495 s each on 16 vCPUs (AMD EPYC, Intel Xeon).", "r²SCAN+rVV10 levels of a slab (112 atoms): 126 s on 16 vCPUs (Intel Xeon)."]}